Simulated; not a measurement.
{"formula": "CsSCN", "space_group": "Pnma", "property": "sound speeds, the Debye temperature, and rough estimates of the thermal conductivity", "method": {"name": "Christoffel's equation for sound, starting from the crystal as relaxed in revPBE", "program": "dft", "in_general": "The elastic constants, from strained cells in the ground state's own method, give the speeds and the Debye temperature. Cahill's model gives the conductivity of a glass, and Slack's formula a rough one for the crystal, with no scattering calculated and the anharmonicity guessed from Poisson's ratio. In our test on 51 measured crystals, with r²SCAN's elastic constants, Slack's was typically off by a factor of 2.6, either way. The ground state's own program gives the stresses. Our own scripts fit the elastic constants to them, and apply the published formulas."}, "structure": {"cell": {"a": 8.605, "b": 7.575, "c": 9.044}, "sites": [["Cs", "4c", 0.2598, 0.25, 0.0608], ["C", "4c", 0.2909, 0.25, 0.4958], ["N", "4c", 0.3864, 0.25, 0.4007], ["S", "4c", 0.1576, 0.25, 0.6272]], "relaxed_in": "revPBE", "starting_structure": "a calculated one from the Materials Project"}, "values": {"longitudinal_sound_speed_of_a_polycrystal_in_km/s": null, "shear_sound_speed_of_a_polycrystal_in_km/s": null, "Debye_mean_of_the_sound_speeds_in_km/s": null, "highest_sound_speed_in_any_direction_in_km/s": null, "lowest_sound_speed_in_any_direction_in_km/s": null, "acoustic_impedance_of_a_polycrystal_in_MRayl": null, "Debye_temperature_from_the_elastic_constants_in_K": null, "least_lattice_thermal_conductivity_at_300_K_by_Cahill's_model_in_W/(m_K)": null, "lattice_thermal_conductivity_at_300_K_by_Slack's_formula_in_W/(m_K)": null}, "notes_on_the_results": {"notes": ["Sound, from the elastic constants by the DFT code's revPBE: there are no speeds to give.", "Elastic constants in GPa (atoms relaxed under strains of about 1%, x along a and y in the plane of a and b): C₁₁ = 9.7, C₁₂ = 1.1, C₁₃ = 4.7, C₂₂ = 7.7, C₂₃ = 2.1, C₃₃ = 7.2, C₄₄ = 1.2, C₅₅ = 2.5, C₆₆ = −2.2.", "The crystal is mechanically unstable, and has no moduli: the strain ε₆ lowers its energy."]}, "run_times": {"this_calculation": ["revPBE relaxation in a fixed cell for the elastic constants, 6 runs (16 atoms, 36 k-points): from 9 s (6 steps) to 17 s (5 steps) on 16 vCPUs, summing to 79 s.", "revPBE relaxation in a fixed cell for the elastic constants (16 atoms, 36 k-points, 1 step): 12 s on 4 vCPUs (Intel Xeon).", "Together these used 22 vCPU-minutes."]}}